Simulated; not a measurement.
{"formula": "MgHg3Te4", "space_group": "I-42m", "property": "effective masses", "method": {"name": "r²SCAN+rVV10 without spin–orbit coupling or phonons, as the bare bands' conductivity masses, averaged over each edge's carriers at 300 K", "program": "The DFT code and BoltzTraP2 26.3.1", "known_error": "In our tests against HSE06 with spin–orbit coupling, r²SCAN's mean masses were 8% off for the electrons of 12 semiconductors and 13% off for the holes of nine, which were mostly too light."}, "notes": ["A carrier's mass is the harmonic mean over directions.", "The distance to the next band is the least at one k-point, among the states within 0.1 eV of the edge.", "A density-of-states mass gives the effective density of states at 300 K, and can lie under the conductivity mass where a band isn't parabolic.", "Spin–orbit coupling on its heavy atoms can change the masses markedly.", "Spin–orbit coupling splits a degenerate valence top, and can make the holes' density-of-states mass lighter.", "The remaining notes are on the crystal's structure and ground state.", "The ground state's two gaps alone don't show whether spin–orbit coupling has inverted the bands.", "With spin–orbit coupling a gap in r²SCAN+rVV10 is usually too narrow, unless the bands are inverted, so it needn't be nearer the real one than the gap without."], "caution": "The crystal's structure or ground state is in some doubt; see the notes after the results.", "values": {"electron_mass_mₑ": 0.052, "electron_masses_by_direction_mₑ": {"in the ab plane": 0.05, "along c": 0.054}, "electron_density_of_states_mass_mₑ": 0.045, "effective_density_of_conduction_states_at_300_K_per_cm3": 2.4e+17, "conduction_bottom_at": "Γ", "distance_to_the_next_conduction_band_eV": 1.76, "hole_mass_mₑ": 0.58, "hole_masses_by_direction_mₑ": {"in the ab plane": 0.58, "along c": 0.58}, "hole_density_of_states_mass_mₑ": 1.4, "effective_density_of_valence_states_at_300_K_per_cm3": 4.3e+19, "valence_top_at": "Γ", "distance_to_the_next_valence_band_eV": 0.0}, "structure": {"cell": {"a": 6.502, "c": 13.008}, "sites": [["Mg", "2a", 0, 0, 0], ["Hg", "2b", 0, 0, 0.5], ["Hg", "4d", 0, 0.5, 0.25], ["Te", "8i", 0.2471, 0.2471, 0.1236]], "relaxed_in": "r²SCAN+rVV10", "starting_structure": "a calculated one from the Alexandria database"}, "ground_state": {"method": "r²SCAN+rVV10", "program": "dft", "energy_above_hull_meV_per_atom": 13, "magnetic_order": "none"}, "notes_on_the_results": {"notes": ["Two bands meet at the valence top.", "The remaining notes are on the crystal's structure and ground state.", "In r²SCAN+rVV10, a gap as narrow as this crystal's is often half the real one, or less."]}, "run_times": {"this_property": ["r²SCAN+rVV10 single point with band energies (8 atoms, 75 k-points, bands at 27 k-points): 18 s on 4 vCPUs (AMD EPYC).", "r²SCAN+rVV10 single point with band energies, 5 runs (8 atoms, 75 k-points): from 11 s (bands at 112 k-points) to 21 s (bands at 320 k-points) on 16 vCPUs (AMD EPYC), summing to 88 s.", "BoltzTraP2, band interpolation and Boltzmann transport (8 atoms, 4 bands, 618 irreducible k-points): 12 s on 4 vCPUs (AMD EPYC).", "Together these used 25 vCPU-minutes."]}}